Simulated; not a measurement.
{"formula": "NiSb2F8", "space_group": "C2/c", "property": "Mössbauer parameters", "of": {"nucleus": "121Sb"}, "method": {"name": "r²SCAN", "program": "dft", "known_error": "In our tests its isomer shifts missed 16 measured ones by 0.5 mm/s on average, and its quadrupole couplings missed 83 measured ones of various elements, three of them Sb's, by 10% in the median."}, "notes": ["Those differ slightly, which adds to the error of any difference between the runs, and can by itself fail a check.", "The parameters are for atoms at rest. Velocities are for the γ ray of 37.13 keV. They are calculated without the U, on the structure and in the magnetic order that r²SCAN+U gave. The coupling is eQVzz, for the ground level's tabulated quadrupole moment Q of −543 mb (Stone, IAEA, INDC(NDS)-0833, 2021).", "The hyperfine field rests on the calculated magnetic order, leaves out its orbital and dipolar parts, and isn't given as a value. At Sb in Pd₂MnSb it was 15% too large (Phys. Rev. C 13, OSTI 7362589).", "The isomer shift is against InSb, from the density at the nucleus by a straight line that is fitted to the measured shifts of 16 sites. In our tests that line put InSb itself at +0.47 mm/s, and not at zero. How well it ranks similar crystals hasn't been tested.", "Spin–orbit coupling is left out, which can move the gradients at and beside Sb. In our tests it moved some heavy elements' by next to nothing, and Bi's in Bi₂Se₃ by over half.", "The gradients are those of the magnetic state, whose order, uneven filling of the orbitals or slight distortion can give a site a gradient or an asymmetry that the structure's symmetry forbids.", "The remaining notes are on the crystal's structure and ground state.", "In our tests on five chlorides and bromides, the gap in r²SCAN with a U was up to 1.5 eV too narrow. We have tested no fluoride, whose gap may be several eV too narrow.", "r²SCAN+U can choose the wrong magnetic order, or give one to a crystal that really has none."], "structure": {"cell": {"a": 11.448, "b": 8.098, "c": 9.569, "beta": 121.41}, "sites": [["Ni", "4e", 0, 0.1654, 0.25], ["Sb", "8f", 0.2243, 0.0486, 0.6448], ["F", "8f", 0.0856, 0.145, 0.1165], ["F", "8f", 0.1306, 0.3371, 0.3963], ["F", "8f", 0.1418, 0.0029, 0.9082], ["F", "8f", 0.1519, 0.3688, 0.7866]], "relaxed_in": "r²SCAN+U (U = 2.4 eV on Ni)", "starting_structure": "a calculated one from the Alexandria database"}, "values": {"sites": {"Sb": {"isomer_shift_mm_per_s": -6.06, "quadrupole_coupling_mm_per_s": 15.94, "Vzz_1e21_V_per_m2": -36.4, "asymmetry": 0.06, "Vzz_axis": "at 33° to its shortest bond (to F)", "contact_hyperfine_field_T": null}}}, "ground_state": {"method": "r²SCAN+U", "program": "dft", "energy_above_hull_meV_per_atom": 62, "magnetic_order": "antiferromagnetic"}, "notes_on_the_results": {"notes": ["At Sb the calculation gives a contact hyperfine field of size 0.7 T.", "By Löwdin's projections, Sb's valence shell holds 1.79 s and 1.46 p electrons, of which the p orbital along the axis of Vzz holds 0.64 electrons, and the two across it 0.41 each on average. These counts move charge from anions to cations, so they compare only between sites with like neighbours, and to about 0.03 electron. In our tests such counts followed large changes of a gradient, but not always those of about 10%. In a few test crystals an s electron was worth about −19 mm/s of shift, and a p electron +1."]}, "run_times": {"this_property": ["r²SCAN single point, 2 runs (22 atoms, spin-polarised): 19 s (36 k-points) and 43 s (120 k-points) on 16 vCPUs (AMD EPYC).", "r²SCAN single point with electric field gradients (22 atoms, 120 k-points, spin-polarised): 75 s on 16 vCPUs (AMD EPYC).", "r²SCAN single point (22 atoms, 120 k-points, spin-polarised): 85 s on 16 vCPUs (AMD EPYC).", "Together these used 59 vCPU-minutes."]}}